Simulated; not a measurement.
{"formula": "CaMgAu", "space_group": "Pnma", "property": "plasma frequency and Fermi velocity", "method": {"name": "r²SCAN", "program": "The DFT code and BoltzTraP2 26.3.1", "known_error": "In our tests on 28 metals, its plasma frequencies missed the measured ones by 13% in the median and were mostly too high, most of all in the magnets Fe and FeSn, at 1.7 and 2.6 times the measured."}, "notes": ["BoltzTraP2 interpolated the bands from 2232 irreducible k-points. The sums over the Fermi surface are at 300 K, without spin–orbit coupling. The plasma frequency is Drude's, unscreened. All electrons are taken to have one mean free path λ, which isn't calculated. Correlations that make electrons heavier are left out."], "structure": {"cell": {"a": 7.419, "b": 4.382, "c": 8.677}, "sites": [["Ca", "4c", 0.0348, 0.25, 0.1748], ["Mg", "4c", 0.1374, 0.25, 0.5613], ["Au", "4c", 0.2663, 0.25, 0.8737]], "relaxed_in": "r²SCAN", "starting_structure": "a calculated one from the Materials Cloud three-dimensional crystals database, as copied in the data set Massive Atomic Diversity"}, "values": {"plasma_frequency_eV": 4.55, "rms_fermi_velocity_1e5_m_per_s": 6.25, "resistivity_times_mean_free_path_1e-16_ohm_m2": 16.1, "lowest_plasma_frequency_eV": 4.14, "highest_plasma_frequency_eV": 4.83, "resistivity_times_mean_free_path_along_best_axis_1e-16_ohm_m2": 13.5, "resistivity_times_mean_free_path_along_worst_axis_1e-16_ohm_m2": 20.6}, "ground_state": {"method": "r²SCAN", "program": "dft", "energy_above_hull_meV_per_atom": 0, "magnetic_order": "none"}, "notes_on_the_results": {"notes": ["The plasma frequency is 4.83 eV along b, 4.64 along a and 4.14 along c, with a root mean square of 4.55.", "The resistivity times λ is 13.5 × 10⁻¹⁶ Ω m² along b, 15.7 along a and 20.6 along c, with a harmonic mean of 16.1."]}, "run_times": {"this_property": ["r²SCAN single point with band energies, 10 runs (12 atoms, 168 k-points): from 7 s (bands at 60 k-points) to 2.6 min (bands at 1,116 k-points) on 16 vCPUs, summing to 7.2 min.", "BoltzTraP2, band interpolation and Boltzmann transport, 5 runs (12 atoms, 8 bands): from 6 s (140 irreducible k-points) to 30 s (2,232 irreducible k-points) on 4 vCPUs (Intel Xeon), summing to 62 s.", "Together these used 2.0 vCPU-hours."]}}